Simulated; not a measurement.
{"formula": "Ba3CaSb2O9", "space_group": "C2/c", "property": "electronic permittivity and Born charges", "method": {"name": "HSE06 perturbation theory, with the ions held, on the structure from r²SCAN", "program": "dft", "known_error": "In our tests of HSE06 on 19 crystals without moments, the electronic permittivity was typically 2% from the measured one, and at worst 35% too low."}, "notes": ["Those differ slightly, which adds to the error of any difference between the runs, and can by itself fail a check.", "The indices and the reflectance, at normal incidence, hold well below the gap and above the vibrations, and the polarisability is by Clausius and Mossotti's relation. A single permittivity is a mean over directions, and the single index and the reflectance follow from the mean electronic permittivity. The principal indices are listed lowest first, and the birefringence is their spread.", "Tensors have x along a and y in the plane of a and b, and a Born tensor is that of the atom at its site's listed position, with a row for each direction of the field. An element's sites are numbered in the structure's order.", "The structure's stability wasn't tested in HSE06.", "The values leave out spin–orbit coupling.", "The remaining notes are on the crystal's structure and ground state.", "The gap in r²SCAN is typically 20 to 30% too narrow, by our tests."], "caution": "Some of these results are doubtful; see the notes after them.", "structure": {"cell": {"a": 6.023, "b": 10.402, "c": 14.898, "beta": 92.04}, "sites": [["Ba", "4e", 0, 0.0066, 0.25], ["Ba", "8f", 0.0094, 0.3331, 0.5917], ["Ca", "4a", 0, 0, 0], ["Sb", "8f", 0.0201, 0.3339, 0.1544], ["O", "4e", 0, 0.4803, 0.25], ["O", "8f", 0.0448, 0.1729, 0.0914], ["O", "8f", 0.1939, 0.4111, 0.4285], ["O", "8f", 0.2165, 0.2624, 0.2632], ["O", "8f", 0.2217, 0.0888, 0.8964]], "relaxed_in": "r²SCAN", "starting_structure": "a measured one from the Crystallography Open Database"}, "values": {"electronic_permittivity": 3.48, "refractive_index": 1.87, "principal_refractive_indices": [1.854, 1.856, 1.887], "birefringence": 0.033, "reflectance_below_the_gap": 0.091, "electronic_polarisability_Å3_per_formula_unit": 25.2, "electronic_permittivity_tensor": [[3.44, 0, 0.01], [0, 3.44, 0], [0.01, 0, 3.56]], "born_charges_e": [{"site": "Ba1", "mean": 2.66, "tensor": [[2.71, 0, 0.28], [0, 2.81, 0], [0.17, 0, 2.47]]}, {"site": "Ba2", "mean": 2.77, "tensor": [[2.81, 0.01, 0.02], [0.02, 2.77, -0.05], [-0.04, -0.08, 2.73]]}, {"site": "Ca", "mean": 2.72, "tensor": [[2.69, 0.01, -0.11], [0.01, 2.66, 0.04], [0.13, 0.01, 2.81]]}, {"site": "Sb", "mean": 4.13, "tensor": [[3.81, -0.01, -0.13], [0.01, 3.85, -0.04], [-0.02, 0.01, 4.71]]}, {"site": "O1", "mean": -2.08, "tensor": [[-1.7, 0, 0.18], [0, -2.17, 0], [0.11, 0, -2.38]]}, {"site": "O2", "mean": -2.16, "tensor": [[-1.9, 0.05, 0.06], [0.05, -2.46, -0.38], [0.06, -0.44, -2.12]]}, {"site": "O3", "mean": -2.15, "tensor": [[-2.17, -0.24, -0.36], [-0.24, -1.98, -0.22], [-0.41, -0.23, -2.29]]}, {"site": "O4", "mean": -2.07, "tensor": [[-2.02, 0.2, -0.05], [0.2, -1.82, 0.12], [-0.1, 0.11, -2.38]]}, {"site": "O5", "mean": -2.17, "tensor": [[-2.38, -0.3, 0.28], [-0.32, -2.01, 0.1], [0.3, 0.11, -2.1]]}]}, "ground_state": {"method": "r²SCAN", "program": "dft", "energy_above_hull_meV_per_atom": 0, "magnetic_order": "none"}, "notes_on_the_results": {"notes": ["The field's k-mesh was a little too coarse. So HSE06's response is corrected by two thirds of the change that r²SCAN shows from that mesh to a converged one, since HSE06's electronic permittivity changed by about that share in our tests. Uncorrected, the mean electronic permittivity is 3.47."]}, "run_times": {"this_property": ["HSE06 single point (30 atoms, 9 k-points): 25 s on 16 vCPUs (AMD EPYC).", "HSE06 DFPT permittivity and Born charges with their ground state (30 atoms, 9 k-points): 19 min on 16 vCPUs (AMD EPYC).", "r²SCAN DFPT permittivity and Born charges with their ground state (30 atoms, 9 k-points): 97 s on 16 vCPUs (AMD EPYC).", "r²SCAN DFPT permittivity and Born charges with their ground state (30 atoms, 24 k-points, further k-points of its own for the field's response): 40 s on 16 vCPUs (AMD EPYC).", "Together these used 5.7 vCPU-hours."]}}